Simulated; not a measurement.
{"formula": "Cu2NiSn", "space_group": "Fm-3m", "property": "relaxed structure and ground state", "method": {"name": "PBE0", "program": "dft", "in_general": "The crystal is relaxed with density functional theory in a plane-wave PAW code, using PBE0, a hybrid functional with a quarter of exact exchange, with spin. DFT starts from a learned potential's guess (PET-MAD or PET-OMat) where that lies near the starting structure, and from the starting structure too where the guess goes far. A few collinear magnetic orders are tried wherever a moment survives, and the relaxation keeps the starting symmetry unless such an order lowers it. All this is at 0 K, for perfectly ordered crystals, without zero-point energy, spin–orbit coupling, a Hubbard U or long-range dispersion forces. Here r²SCAN relaxes each crystal first and searches its magnetic orders. PBE0 then relaxes it again on a coarser k-mesh, and its energy is corrected to the usual mesh by the change that r²SCAN shows between the two. In HSE06, where we tested it, that leaves an error of about 2 meV per atom in an insulator, and up to 20 in a metal. Where both functionals give a crystal no moments and a gap of over 0.15 eV, and r²SCAN shows that the coarser mesh displaces its structure, that is corrected in the same way.", "caveats": ["Elemental Ni's magnetic order and energy are in doubt, since its d orbitals have several states. In our tests in HSE06, a ferromagnet of lower symmetry lay 0.05 eV per atom below the cubic one that was compared."]}, "notes": ["PBE0 began from r²SCAN's result, and ran on a coarser k-mesh. Its energy is corrected to the usual mesh by the change that r²SCAN shows between the two, which in a metal leaves it uncertain by 5 to 20 meV per atom.", "Elemental Ni's magnetic order and energy are in doubt, since its d orbitals have several states. In our tests in HSE06, a ferromagnet of lower symmetry lay 0.05 eV per atom below the cubic one that was compared."], "structure": {"cell": {"a": 6.03}, "sites": [["Cu", "8c", 0.25, 0.25, 0.25], ["Ni", "4a", 0, 0, 0], ["Sn", "4b", 0.5, 0.5, 0.5]], "relaxed_in": "PBE0", "starting_structure": "a calculated one from the Materials Project", "before_relaxation": {"space_group": "Fm-3m", "cell": {"a": 6.051}, "sites": [["Cu", "8c", 0.25, 0.25, 0.25], ["Ni", "4a", 0, 0, 0], ["Sn", "4b", 0.5, 0.5, 0.5]]}}, "values": {"volume_Å3_per_atom": 13.7, "density_g_per_cm3": 9.22, "formation_energy_eV_per_atom": 0.006, "band_gap_eV": 0.0, "magnetic_order": "none"}, "notes_on_the_results": {"notes": ["Relaxed Cu₂NiSn: space group Fm-3m, 4 atoms in the primitive cell, 13.70 Å³ per atom, 9.22 g/cm³", "Neighbours: Cu has 4 Ni at 2.61 Å, 4 Sn at 2.61 Å and 6 Cu at 3.01 Å. Ni has 8 Cu at 2.61 Å and 6 Sn at 3.01 Å. Sn has 8 Cu at 2.61 Å and 6 Ni at 3.01 Å.", "Formation energy: 0.006 eV per atom, from fcc Cu (space group Fm-3m), fcc Ni (space group Fm-3m, antiferromagnetic in the lowest state that our search found in PBE0, unlike the real metal) and grey Sn (space group Fd-3m).", "Magnetism: no moments. No lower state with moments came from a search in r²SCAN, or from a start with high spins in PBE0.", "r²SCAN had relaxed the crystal to 13.49 Å³ per atom.", "Band gap (PBE0): none, so it is a metal."]}, "run_times": {"this_calculation": ["The learned potential PET-OMat, first guess at the structure, which DFT may not use (4 atoms): 7 s on 4 vCPUs (Intel Xeon).", "r²SCAN single point, 10 runs: from 2 s (4 atoms, 432 k-points) to 8 s (8 atoms, 432 k-points, spin-polarised, light settings) on 4 vCPUs (AMD EPYC), summing to 41 s.", "r²SCAN relaxation, 2 runs (4 atoms): 4 s (9×9×9 k-mesh, 5 steps) and 7 s (16×16×16 k-mesh, 4 steps) on 4 vCPUs (AMD EPYC).", "PBE0 single point, 3 runs (4 atoms, 432 k-points): from 30 s to 99 s (spin-polarised) on 16 vCPUs, summing to 3.2 min.", "PBE0 relaxation (4 atoms, 432 k-points, 4 steps): 1.8 min on 16 vCPUs (Intel Xeon).", "Together these used 83 vCPU-minutes."]}}